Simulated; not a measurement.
{"formula": "NaMo2(PO4)3", "space_group": "C2", "property": "refractive index and optical absorption", "method": {"name": "r²SCAN+U by independent particles, moved to HSE06's gap, without excitons, local fields, phonons or spin–orbit coupling", "program": "dft", "known_error": "We have no test on magnets, and in our tests on 54 other crystals with direct gaps over 1.2 eV, it missed the refractive index measured below the gap by 3% on average."}, "notes": ["Those differ slightly, which adds to the error of any difference between the runs, and can by itself fail a check.", "In a magnet one shift for all transitions is crude, and those within an ion's own shell, which colour many such crystals, are missing.", "The onsets share the error of HSE06's gap. In our one test on a magnet of a 4d or 5d metal HSE06's gap was about 2 eV wider than the measured one, and in 44 magnetic insulators of 3d metals it missed by 0.7 eV on average.", "The remaining notes are on the crystal's structure and ground state.", "The gap in r²SCAN+U may be too narrow, but a U on Mo or W can also open a gap in a crystal that is really a metal.", "r²SCAN+U can choose the wrong magnetic order, or give one to a crystal that really has none.", "With a U, an order of the d orbitals can distort a crystal far more than it really does."], "caution": "Some of these results are doubtful; see the notes after them.", "values": {"refractive_index_at_long_wavelengths": 1.85, "electronic_permittivity": 3.42, "refractive_index_at_589_nm": 1.95, "refractive_index_at_589_nm_by_polarisation": {"along b": 1.87, "at 11° from c": 1.87, "at 46° from a": 2.16}, "birefringence_at_long_wavelengths": 0.078, "birefringence_at_589_nm": 0.294, "abbe_number": null, "onset_of_direct_absorption_at_1_per_μm_eV": 1.95, "onset_above_band_gap_eV": 0.06, "onset_of_direct_absorption_at_10_per_μm_eV": 3.55, "direct_absorption_at_589_nm_per_μm": 8.5, "efficiency_of_an_ideal_solar_cell_0.5_μm_thick_by_direct_absorption_percent": 17.0}, "structure": {"cell": {"a": 15.146, "b": 8.654, "c": 8.919, "beta": 124.48}, "sites": [["Na", "4c", 0.2475, 0, 0.2507], ["Mo", "4c", 0.1058, 0.4968, 0.318], ["Mo", "4c", 0.1056, 0.9974, 0.8186], ["P", "2a", 0, 0.2067, 0], ["P", "2b", 0, 0.2889, 0.5], ["P", "4c", 0.1437, 0.8529, 0.4968], ["P", "4c", 0.1454, 0.64, 0.9983], ["O", "4c", 0.0416, 0.9127, 0.3217], ["O", "4c", 0.0475, 0.5766, 0.8246], ["O", "4c", 0.0614, 0.1894, 0.6719], ["O", "4c", 0.0631, 0.305, 0.174], ["O", "4c", 0.0834, 0.1078, 0.0003], ["O", "4c", 0.0828, 0.3891, 0.4982], ["O", "4c", 0.1459, 0.8828, 0.6662], ["O", "4c", 0.1481, 0.5986, 0.1674], ["O", "4c", 0.1523, 0.6756, 0.4867], ["O", "4c", 0.1523, 0.8171, 0.9948], ["O", "4c", 0.2372, 0.9266, 0.5029], ["O", "4c", 0.2436, 0.5718, 0.011]], "relaxed_in": "r²SCAN+U (U = 2.7 eV on Mo)", "starting_structure": "a measured one from the Crystallography Open Database"}, "ground_state": {"method": "r²SCAN+U", "program": "dft", "energy_above_hull_meV_per_atom": 0, "magnetic_order": "antiferromagnetic"}, "notes_on_the_results": {"notes": ["Every transition is moved up by 0.35 eV, which makes the least direct gap 1.91 eV, as in HSE06. That is also its band gap, to within 0.02 eV.", "The transition across r²SCAN+U's least direct gap is forbidden or nearly so: its Kane energy 2|p|²/m is under 0.01 eV. No transition at that point up to 3.0 eV higher has a mean Kane energy of 1 eV.", "Some polarisation reaches 1 per μm at 1.93 eV, but from 2.59 to 3.11 eV none does, and only at 3.19 eV do they all. The first polarisation lies along b and the last at 20° from a, 90° apart. In between, the strongest absorption falls back to 0.00 per μm, at 2.91 eV.", "Up to 9 eV, the mean ε₂, smoothed, has 5 peaks, of which the lowest in energy and the most prominent are 1.1 at 2.1 eV, 1.8 at 4.0 eV, 1.8 at 5.2 eV and 1.7 at 6.1 eV.", "Light of 589 nm lies above the direct gap, so the index there is the real part of a complex one, which we haven't tested and which can change fast with the wavelength. The mean index doesn't rise from 656 nm to 486, where it is 2.04 and 1.78, so it has no Abbe number.", "Sunlight (AM1.5G) offers 17.1 mA/cm² above the band gap of 1.89 eV, of which a film 500 nm thick on a mirror, with no reflection at its front, absorbs 11.6. With only the radiative loss of a perfect absorber with that gap, a film's efficiency would be 17.0%.", "A weaker band lies below the main absorption, and the onset at 1 per μm may be either's.", "HSE06 can hold up moments and open a false gap in a compound of a 4d or 5d metal that is really a metal, as many ruthenates and molybdates are.", "The remaining notes are on the crystal's structure and ground state.", "The crystal's relaxation began in space group R-3c with 36 atoms in the primitive cell, and didn't keep that symmetry."]}, "run_times": {"this_property": ["HSE06 single point with band energies (72 atoms, 4 k-points, bands at 5 k-points, spin-polarised): 3.5 min on 32 vCPUs (AMD EPYC).", "PBEsol+U single point, 2 runs (72 atoms, 4 k-points, spin-polarised): 59 to 71 s each on 4 vCPUs (AMD EPYC).", "PBEsol+U search for the lowest filling of the orbitals (72 atoms, 4 k-points, spin-polarised, light settings): 4.3 min on 16 vCPUs (AMD EPYC).", "HSE06 single point with band energies (72 atoms, 4 k-points, bands at 5 k-points, spin-polarised): 18 min on 32 vCPUs (AMD EPYC).", "r²SCAN+U single point with independent-particle optics, 2 runs (72 atoms, 36 k-points, spin-polarised): 4.5 min (1 k-point for the optics, 140 empty bands) and 1.9 h (248 empty bands) on 16 vCPUs (AMD EPYC).", "Together these used 44 vCPU-hours."]}}